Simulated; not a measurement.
{"formula": "ZrTiTe3", "space_group": "Cmc2_1", "property": "relaxed structure and formation energy", "method": {"name": "r²SCAN+rVV10", "program": "dft", "known_error": "On layered crystals in our tests, it missed measured formation enthalpies by 0.08 eV per atom and volumes by 1.9% on average. Its competing phases and elements may have used any of our builds. Put on one zero, their energies agreed within 0.13 meV per atom in nine of ten, but about one magnetic run in fifty ended in another state."}, "notes": ["A learned potential took the relaxation's first steps, and DFT finished it. No distortion of lower symmetry was looked for, except any that an order of spins or orbitals brings, so the crystal may be unstable against one.", "The values with spin–orbit coupling rest on a further run, with no atom moved and the spins started along c. All the others leave it out.", "The hull is built from a list of measured and predicted phases of these elements, in the same method. Most of those were relaxed by a learned potential and then loosely by DFT, which in a few left the potential's cell as it was.", "In our tests the cohesive energies of 22 transition metals missed by 0.4 eV per atom on average, and a compound carries its elements' errors in proportion.", "The states at the Fermi level are averaged over about 0.1 eV.", "A label such as Te1 counts that element's sites, in the structure's order.", "The formation energy is relative to ω-Zr (lower in r²SCAN+rVV10 than its usual form), ω-Ti (lower in r²SCAN+rVV10 than its usual form) and trigonal Te.", "r²SCAN+rVV10 can give a metal moments that are too large, or that the real one lacks, and can choose the wrong order."], "caution": "Some of these results are doubtful; see the notes after them.", "structure": {"cell": {"a": 3.97, "b": 20.589, "c": 6.906}, "sites": [["Zr", "4a", 0, 0.1591, 0], ["Ti", "4a", 0, 0.3366, 0.0732], ["Te", "4a", 0, 0.076, 0.6843], ["Te", "4a", 0, 0.2438, 0.3755], ["Te", "4a", 0, 0.411, 0.7132]], "relaxed_in": "r²SCAN+rVV10", "before_relaxation": {"source": "a calculated one from the Alexandria database", "space_group": "Cmc2_1", "cell": {"a": 3.903, "b": 21.512, "c": 6.768}, "sites": [["Zr", "4a", 0, 0.1618, 0], ["Ti", "4a", 0, 0.3338, 0.016], ["Te", "4a", 0, 0.085, 0.6593], ["Te", "4a", 0, 0.2489, 0.3415], ["Te", "4a", 0, 0.4169, 0.6877]]}}, "values": {"formation_energy_eV_per_atom": -0.901, "energy_above_hull_meV_per_atom": 90, "cohesive_energy_eV_per_atom": 4.58, "band_gap_eV": 0.0, "states_at_fermi_level_per_eV_per_atom": 0.19, "unenhanced_sommerfeld_coefficient_mJ_per_K2_per_mol_of_atoms": 0.44, "density_g_per_cm3": 6.14, "volume_Å3_per_atom": 28.23, "magnetic_order": "ferromagnetic", "kind_of_order_is_decided_in_this_method": false, "net_moment_μB_per_formula_unit": 1.94, "formation_energy_with_spin_orbit_eV_per_atom": -0.893, "band_gap_with_spin_orbit_eV": 0.0, "states_at_fermi_level_with_spin_orbit_per_eV_per_atom": 0.18, "dimensions_of_bonding": 2, "is_polar": true, "nearest_neighbours_Å": {"Zr–Te": 2.77, "Ti–Te": 2.79}, "neighbours": {"Zr": "6 Te at 2.77 to 3.12 Å and 2 Ti at 3.55 Å [ZrTe₆ octahedron, uneven bonds, angles 82 to 101°]", "Ti": "6 Te (2 at 2.79, 1 at 2.83 and 3 at 2.92 Å) and 2 Zr at 3.55 Å [TiTe₆ octahedron, angles 84 to 103°]", "Te1": "1 Zr at 2.77 Å and 2 Ti at 2.79 Å", "Te2": "3 Ti (1 at 2.83 and 2 at 2.92 Å) and 3 Zr (2 at 2.95 and 1 at 3.12 Å)", "Te3": "2 Zr at 2.86 Å and 1 Ti at 2.92 Å"}, "shortest_distances_of_other_pairs_Å": {"Zr–Zr": 3.97, "Ti–Ti": 3.97}, "lowest_mixture_of_other_formulas": [{"formula": "Zr4TiTe8", "space_group": "C2/m", "share_of_atoms": 0.65, "formation_energy_eV_per_atom": -1.052, "structure_is_by_analogy": true}, {"formula": "Ti3Te4", "space_group": "C2/m", "share_of_atoms": 0.35, "formation_energy_eV_per_atom": -0.875, "structure_is_from": "the Materials Project"}], "energy_above_that_mixture_meV_per_atom": 90}, "notes_on_the_results": {"notes": ["Through its 6 Te, Zr shares a face with 1 Ti, edges with 2 Zr and 4 Ti, and corners with 4 Zr (Zr–Te–Zr 128°) and 2 Ti. Through its 6 Te, Ti shares a face with 1 Zr, edges with 4 Zr and 2 Ti, and corners with 2 Zr and 4 Ti (Ti–Te–Ti 137°).", "The strongest bonds, judged by their lengths, form layers, and the shortest contact between those is Te–Te at 3.94 Å.", "Another structure of this formula, one from Alexandria in space group P2_1/m, lies 72 meV per atom below the crystal. That structure has a formation energy of −0.973 eV per atom and 26.8 Å³ per atom, and is listed with 10 atoms in its primitive cell. On its own mesh of k-points, that structure's gap is zero in r²SCAN+rVV10 (a full calculation may find another magnetic order, and a gap that differs by about 1 eV).", "The magnetic order is undecided, since the lowest states are too close to rank with confidence.", "It has no gap, as the valence and conduction bands overlap, by at least 0.33 eV.", "With spin–orbit coupling it has no gap, as the valence and conduction bands, of both spins together, overlap by at least 0.22 eV. Without it there is none, as they overlap by at least 0.26 eV. The two overlaps come from different k-points, so a change in them needn't all be the coupling's."]}, "run_times": {"relaxation_and_ground_state": ["The learned potential PET-MAD, first guess at the structure, which DFT may not use (10 atoms): 12 s on 4 vCPUs (Intel Xeon).", "r²SCAN+rVV10 single point, 2 runs (10 atoms): 15 s (200 k-points, light settings) and 19 s (36 k-points, spin-polarised) on 4 vCPUs (Intel Xeon).", "r²SCAN+rVV10 single point, 9 runs (spin-polarised, light settings): from 6 s (10 atoms, 160 k-points) to 42 s (20 atoms, 80 k-points) on 16 vCPUs, summing to 3.5 min.", "r²SCAN+rVV10 relaxation, 3 runs (spin-polarised): from 30 s (10 atoms, 320 k-points, 2 steps) to 57 s (20 atoms, 160 k-points, 6 steps) on 16 vCPUs, summing to 2.0 min.", "r²SCAN+rVV10 single point with band energies, 4 runs (10 atoms, 320 k-points, spin-polarised): from 15 s (bands at 10 k-points) to 47 s (bands at 5 k-points) on 16 vCPUs, summing to 2.2 min.", "r²SCAN+rVV10 single point with density of states (10 atoms, 100 k-points, 800-point k-mesh for the density of states, spin-polarised): 45 s on 16 vCPUs (Intel Xeon).", "r²SCAN+rVV10+SOC single point with density of states (10 atoms, 100 k-points, 800-point k-mesh for the density of states): 2.2 min on 16 vCPUs (Intel Xeon).", "r²SCAN+rVV10+SOC single point with band energies (10 atoms, 100 k-points, bands at 13 k-points): 49 s on 16 vCPUs (Intel Xeon).", "Together these used 3.1 vCPU-hours."]}}